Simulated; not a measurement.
{"material": "amorphous Si₅₅Ca₂₀Zr₁₇B₈ oxide", "nominal_atomic_percent": {"B": 2.9, "Ca": 7.25, "O": 63.77, "Si": 19.93, "Zr": 6.16}, "how_its_cells_were_made": "The learned potential PET-MAD-S 1.6 cooled 6 melts of about 100 atoms (starting temperature 3800 to 4400 K) at 100 to 120 K/ps, with its pressure corrected to DFT's, to 45% of their starting temperature, and then to 300 K in a few ps. VASP, in r²SCAN+rVV10 without spin, then relaxed each glass's atoms and volume at 0 K. Springs kept the hot anions from pairing. So fast a quench leaves more disorder than a real glass has, and the composition may really crystallise or unmix.", "cell": "Number 2 of 6. One cell's values scatter about the glass's.", "atoms_in_the_cell": {"B": 4, "Ca": 7, "O": 63, "Si": 19, "Zr": 6}, "structure": {"method": "A learned potential's quench, last relaxed in r²SCAN+rVV10 by our DFT code.", "cubic_cell_side_angstrom": 11.217, "positions_angstrom": {"B": [[5.77, 2.97, 8.82], [8.87, 6.78, 1.62], [9.34, 2.99, 8.13], [1.99, 3.83, 10.94]], "Ca": [[10.25, 0.1, 6.98], [6.15, 1.64, 5.29], [2.09, 9.6, 2.02], [1.33, 5.97, 7.71], [7.21, 9.27, 6.33], [9.73, 10.6, 3.5], [7.62, 5.68, 9.97]], "O": [[5.13, 8.95, 7.3], [0.39, 5.2, 3.11], [0.67, 11.06, 3.01], [6.03, 1.93, 9.64], [3.38, 4.7, 7.62], [0.56, 2.55, 2.81], [4.6, 1.87, 3.47], [3.92, 9.97, 5.24], [3.27, 3.79, 10.55], [9.72, 7.85, 1.43], [3.15, 10.67, 7.67], [5.99, 6.45, 3.05], [4.96, 6.73, 8.34], [8.56, 4.1, 8.2], [0.2, 1.17, 11.01], [2.37, 6.26, 9.76], [10.5, 8.47, 4.26], [7.52, 3.37, 5.62], [3.36, 0.07, 1.84], [2.25, 1.58, 4.53], [5.28, 2.76, 7.56], [5.93, 11.07, 2.68], [5.79, 5.11, 6.46], [9.07, 9.34, 7.52], [1.96, 8.5, 4.33], [8.2, 10.05, 1.74], [8.3, 0.77, 4.84], [6.92, 0.35, 0.11], [9.88, 2.44, 9.3], [4.22, 7.35, 5.52], [7.5, 2.92, 0.52], [2.67, 7.82, 7.45], [5.94, 4.24, 9.28], [9.39, 8.17, 10.02], [7.57, 6.98, 5.36], [9.67, 2.34, 6.99], [4.12, 3.29, 5.44], [4.09, 8.48, 3.06], [8.84, 3.29, 2.95], [11.16, 9.7, 0.26], [8.62, 6.74, 7.97], [1.61, 4.22, 0.99], [5.3, 6.18, 11.14], [0.17, 10.75, 8.94], [2.73, 3.9, 3.32], [2.89, 7.5, 0.91], [7.08, 8.84, 3.68], [6.03, 8.76, 1.18], [0.49, 6.87, 5.7], [9.25, 10.98, 10.5], [8.61, 6.66, 3.05], [10.87, 1.23, 4.88], [5.78, 11.21, 6.6], [0.61, 9.66, 6.31], [5.11, 1.87, 0.99], [11.21, 7.81, 8.25], [9.6, 4.89, 5.4], [2.14, 8.9, 10.06], [0.94, 3.53, 10.06], [10.08, 3.36, 0.54], [8.39, 5.96, 0.75], [0.45, 7.17, 11.16], [9.09, 1.14, 1.55]], "Si": [[0.59, 8.46, 5.24], [6.68, 9.7, 2.3], [4.44, 10.37, 6.76], [3.37, 2.68, 4.17], [10.45, 8.21, 0.03], [9.59, 8.02, 8.34], [1.29, 3.98, 2.53], [6.35, 1.86, 11.22], [2.0, 7.45, 10.77], [4.26, 7.56, 7.18], [3.59, 8.53, 4.56], [4.6, 4.08, 6.78], [4.67, 0.83, 2.17], [0.84, 1.23, 3.77], [8.39, 0.01, 0.61], [7.2, 7.16, 3.8], [10.88, 2.65, 10.54], [8.86, 2.78, 1.45], [10.88, 10.97, 10.45]], "Zr": [[10.39, 6.24, 4.25], [4.22, 5.35, 9.66], [4.86, 7.22, 1.55], [7.8, 5.17, 6.54], [9.17, 2.57, 4.89], [1.64, 9.43, 8.19]]}}, "density": {"method": "The volume that VASP's r²SCAN+rVV10 gave after the learned potential's quench.", "known_error": "It was 4% from the measured density (root mean square) in 45 oxide glasses and dense films.", "g_per_cm3": 2.84}, "thermal_conductivity": {"method": "Calculated by the harmonic theory of Allen and Feldman, in r²SCAN+rVV10 without spin, by our plane-wave PAW DFT code. That relaxed the cell's atoms again at its volume, to 0.003 eV/Å, and found its force constants by perturbation theory, at 500 eV and Γ. They were interpolated to 4×4×4 wavevectors, with the long-ranged forces of the Born charges. A mode's diffusivity sums its couplings to the others by the heat flux, and we gave that sum's delta function a Gaussian's standard deviation of 1.4 meV, which is four spacings of the lower half of the modes. The modes have Bose–Einstein statistics, and the structure is frozen at every temperature. Anharmonicity, the long free paths of sound waves, any electrons' heat and a film's interfaces are left out.", "known_error": "It usually reads low, and it failed its check on films. For about 55 bulk oxide glasses at room temperature, it gave a median 0.8 of the measured value, and 0.65 to 1.1 for eight in ten. About a quarter of those were measured as diffusivities, which we multiplied by our own heat capacities. For 19 oxide and nitride films the median was 0.8 too, but that range was 0.5 to 1.6, and it predicted the changes between one laboratory's films no better than assuming none. In–Zn and In–Ga–Zn oxides read 0.45 to 0.75, and no oxide of Hf or Zr could be checked. Other temperatures are nearly unchecked, and the cold values can be much lower still, as Si₃N₄'s was at 100 K.", "at_300_k_w_per_m_k": 0.661, "along_x_y_and_z_at_300_k_w_per_m_k": [0.69, 0.558, 0.735], "by_temperature_w_per_m_k": {"100 K": 0.372, "150 K": 0.49, "200 K": 0.567, "250 K": 0.621, "300 K": 0.661, "400 K": 0.716, "500 K": 0.75, "600 K": 0.773}}, "dielectric_response": {"method": "Perturbation theory in r²SCAN+rVV10 by our DFT code, on a shifted 2×2×2 mesh, with the ions' part from the harmonic modes at Γ. One soft mode can dominate that part in a cell.", "known_error": "These weren't themselves checked against measurements. In 356 oxide cells both constants were a median 2% above those of a method in VASP, whose static constant erred by about 25% against measured oxides. That one was 1.6 to 1.8 times too high for five of nine films with much La or Zr, and only 0.4 to 0.6 of the four highest measured constants, those of Nb₂O₅, SrTa₂O₆, LaLuO₃ and a bismuth borate.", "electronic_dielectric_constant": 2.65, "static_dielectric_constant": 7.84, "mean_born_charges_e": {"B": 2.27, "Ca": 2.39, "O": -1.82, "Si": 3.24, "Zr": 4.56}}, "run_times": ["r²SCAN+rVV10 relaxation, perturbation theory with a field and Allen–Feldman sums in our DFT code (99 atoms): 406 s on 16 vCPUs (AMD EPYC)."]}